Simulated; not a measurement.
{"formula": "Sr2MgSb2", "space_group": "Cmc2_1", "property": "doping limits", "method": {"name": "r²SCAN+rVV10 supercells of the charged native defects, at one k-point, corrected for their size, and set against HSE06's band edges", "program": "VASP 6.6.1, with our DFT code for the band edges and the permittivity, and pydefect 0.10.1 for the correction", "known_error": "Where two crystals' limits differed by 0.75 eV or more, the one with the lower value had reached the higher measured carrier density in 26 of 26 p-type pairs, mostly against three oxides, and 36 of 47 n-type ones, and in wide gaps the limits can be too hopeful by 0.7 eV or more."}, "notes": ["The limits are from vacancies of Sr, Mg and Sb; interstitial Sr, Mg and Sb; the antisites Sb on Sr, Sb on Mg, Sr on Sb and Mg on Sb. Net charges are in brackets, with any spin. With its electrons paired, each is taken at its usual charges, or, if it has none, at growing charges of both signs, up to one that is too great for it, and beyond 4 only as far as its ions' full charges lead. Unpaired electrons are tried where one of those states has a level for them. A listed state needn't be the defect's stable one anywhere in the gap, and at a high charge may include carriers that the host traps beside it. The supercell has 50 atoms, and its images lie 12.2 Å apart. There, at one mean-value k-point, away from Γ, VASP relaxed 128 defect structures with PBEsol, and then, with r²SCAN+rVV10, each defect's best at each charge that it held. A relaxation stops, often at its first step in the second functional, once it is predicted to gain under 4 meV more in the first or 8 meV in the second, and that gain is counted. One that runs out of steps may have up to 50 meV left. The size correction (after Kumagai and Oba) uses a static permittivity of 13.9 to 14.4 by axis.", "A limit is the Fermi level at which the first of these native defects costs nothing, and says nothing of whether a dopant dissolves or is shallow.", "The remaining notes are on the crystal's structure and ground state.", "Without spin–orbit coupling, a narrow gap in r²SCAN+rVV10 of a compound of Sb, Te, Hg or Tl can be too wide as well as too narrow.", "With spin–orbit coupling a gap in r²SCAN+rVV10 is usually too narrow, so it needn't be nearer the real one than the gap without."], "structure": {"cell": {"a": 4.766, "b": 17.834, "c": 7.938}, "sites": [["Sr", "4a", 0, 0.0293, 0], ["Sr", "4a", 0, 0.2027, 0.3264], ["Mg", "4a", 0, 0.4051, 0.1545], ["Sb", "4a", 0, 0.1713, 0.7423], ["Sb", "4a", 0, 0.4364, 0.7891]], "relaxed_in": "r²SCAN+rVV10", "starting_structure": "a calculated one, made by putting other elements into a structure from the Materials Project or the Crystallography Open Database and relaxing it with the learned potential PET-OMat"}, "values": {"host_band_gap_eV": 1.36, "p_type_limit_above_valence_band_eV": 0.12, "n_type_limit_below_conduction_band_eV": -0.33, "growth_for_these_limits": "the best for each doping"}, "ground_state": {"method": "r²SCAN+rVV10", "program": "our DFT code", "energy_above_hull_meV_per_atom": 0, "magnetic_order": "none"}, "notes_on_the_results": {"notes": ["Aligned by the mean electrostatic potential, HSE06's valence-band top lies 0.17 eV below r²SCAN+rVV10's, and its conduction-band bottom 0.05 eV above r²SCAN+rVV10's, whose gap is 1.15 eV with the supercell's settings. These values leave out spin–orbit coupling, which narrows the ground state's gap by 0.16 eV. The chemical potentials are bounded by the crystal's competing phases, calculated in our DFT code with r²SCAN+rVV10 at 0 K. Any lower form of its own formula is ignored.", "p-type limit: 0.12 eV, counted from the valence-band top into the gap. With the Fermi level there, interstitial Mg (2+) costs nothing. By HSE06's edges that is too near the edge to tell whether p-type doping is hindered. This is in the growth that favours p-type doping most, with chemical potentials, counted from the elements at 0 K, of −1.86 eV for Sr, −0.90 eV for Mg and −0.50 eV for Sb, in equilibrium with solid SrMg₂Sb₂ from the Materials Project and solid Sr₅Sb₄ (structure by analogy). The limit depends on how stable solid Sr₅Sb₄ really is, for which only a predicted structure was used.", "In that growth, with the Fermi level at the valence-band top, the formation energies, in the order in which the donors would pin it, are −0.24 eV for interstitial Mg (2+), 0.54 eV for interstitial Sr (2+), 1.30 eV for interstitial Sb (3+), 1.37 eV for Sb on Mg (3+), 1.03 eV for interstitial Sb (2+, spin 1/2), 1.11 eV for Sb on Mg (2+, spin 1/2), 1.92 eV for the Sb vacancy (3+), 3.56 eV for Mg on Sb (5+), 3.02 eV for Mg on Sb (4+, spin 1/2), 3.29 eV for Sr on Sb (4+, spin 1/2), 4.36 eV for Sr on Sb (5+), 1.84 eV for the Sb vacancy (2+, spin 1/2), 2.80 eV for Sr on Sb (3+), 3.44 eV for Mg on Sb (3+), 1.18 eV for Sb on Mg (+), 1.40 eV for Sb on Sr (+), 1.46 eV for interstitial Sb (+, spin 1), 3.24 eV for Sr on Sb (2+, spin 1/2), 3.39 eV for Mg on Sb (2+, spin 1/2), 2.08 eV for the Sb vacancy (+), 3.81 eV for Mg on Sb (+, spin 1) and 4.79 eV for Sr on Sb (+, spin 1). Where a defect costs more at a greater charge, by these energies it never takes that charge with the Fermi level in the gap. For a lower form of Mg on Sb (3+) there is only a rough estimate from PBEsol, by which it would pin the Fermi level later. Interstitial Mg (2+) has 4 Sb at 2.87 to 3.02 Å, 1 Mg at 3.31 Å and 1 Sr at 3.32 Å, and one Sr atom has moved 0.8 Å away from it.", "n-type limit: −0.33 eV, counted from the conduction-band bottom into the gap, and so inside the band. Only with the Fermi level there would the Mg vacancy (2−) cost nothing. This is in the growth that favours n-type doping most, with chemical potentials, counted from the elements at 0 K, of −0.96 eV for Sr, 0.00 eV for Mg and −1.85 eV for Sb, in equilibrium with elemental Mg and solid SrMg₂Sb₂ from the Materials Project.", "In that growth, with the Fermi level at the conduction-band bottom, the formation energies, in the order in which the acceptors would pin it, are 0.67 eV for the Mg vacancy (2−), 1.12 eV for the Sr vacancy (2−), 3.01 eV for Mg on Sb (3−), 2.18 eV for Mg on Sb (2−, spin 1/2), 3.42 eV for the Sb vacancy (3−), 2.36 eV for the Sb vacancy (2−, spin 1/2), 3.77 eV for Sb on Sr (3−), 6.38 eV for Sb on Sr (5−), 3.91 eV for interstitial Sb (3−), 5.40 eV for Sb on Sr (4−, spin 1/2), 3.05 eV for interstitial Sb (2−, spin 1/2), 1.73 eV for the Mg vacancy (−, spin 1/2), 5.70 eV for Sr on Sb (3−), 1.97 eV for Mg on Sb (−, spin 1), 2.01 eV for the Sb vacancy (−), 4.02 eV for Sb on Sr (2−, spin 1/2), 2.31 eV for interstitial Sb (−), 4.76 eV for Sr on Sb (2−, spin 1/2), 4.10 eV for Sr on Sb (−) and 4.25 eV for Sb on Sr (−). Where a defect costs more at a greater charge, by these energies it never takes that charge with the Fermi level in the gap. For a lower form of Sb on Sr (5−) there is only a rough estimate from PBEsol, by which it would pin the Fermi level later. Around the Mg vacancy (2−), its 4 nearest Sb (at first 2.83 to 3.02 Å away) move about 0.1 Å outwards.", "Sb on Sr (3+) and Sb on Sr (2+) are left out, since each doesn't hold that charge here, and takes electrons from the valence band or from distant atoms. Whether a defect holds a charge was tested only in PBEsol or r²SCAN, so a state that is left out might be held with the Fermi level between r²SCAN's band edge and HSE06's. The p-type limit lies beyond r²SCAN's own band edge, so such a state could pin the Fermi level sooner. A hole or an electron in a wide orbital that is made of a band's own states is taken to move with that band's edge from r²SCAN to HSE06. The formation energies above include that change, which is 0.34 eV for Sr on Sb (5+), 0.17 eV for Sr on Sb (4+, spin 1/2), 0.09 eV for the Sb vacancy (3−), 0.17 eV for the Mg vacancy (−, spin 1/2), 0.09 eV for Sr on Sb (3−) and 0.05 eV for Sr on Sb (2−, spin 1/2)."]}, "run_times": {"this_property": ["Our DFT code, r²SCAN single point, 2 runs (10 atoms): 13 s (36 k-points) and 25 s (144 k-points) on 4 vCPUs (AMD EPYC).", "Our DFT code, r²SCAN single point with band energies, 3 runs (10 atoms, 36 k-points): from 17 s (bands at 11 k-points) to 43 s (bands at 62 k-points) on 4 vCPUs (AMD EPYC), summing to 80 s.", "Our DFT code, HSE06 single point with band energies (10 atoms, 48 k-points, bands at 2 k-points): 97 s on 16 vCPUs (Intel Xeon).", "Our DFT code, r²SCAN single point with band energies (10 atoms, 72 k-points, bands at 4 k-points): 14 s on 4 vCPUs (Intel Xeon).", "Our DFT code, r²SCAN DFPT Γ-point phonons, permittivity and Born charges with their ground state (10 atoms, 80 k-points, 270-point k-mesh for the density and further k-points of its own for the field's response): 3.3 min on 16 vCPUs (Intel Xeon).", "pydefect, finite-size charge corrections, 177 runs: 1 to 5 s each on 4 vCPUs, summing to 9.1 min.", "Its runs, timed or not, include those on the perfect crystal, and any on an element, but not those behind its hull of competing phases."]}}